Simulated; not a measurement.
{"formula": "MgCo3C", "space_group": "Pm-3m", "property": "a calculation that gave no result", "of": {"calculation": "quasi-harmonic phonons", "settings": {"functional": "r2SCAN", "axes": false}}, "method": {"name": "quasi-harmonic phonons, for the crystal as relaxed in r²SCAN", "program": "dft"}, "notes": ["The remaining notes are on the crystal's structure and ground state.", "r²SCAN puts the magnetic metals Cr, Fe and Co too low in energy beside many of their compounds, so one that has been made can seem unstable, most of all where that element is among its competing phases.", "r²SCAN can give a metal moments that are too large, or that the real one lacks, and can choose the wrong order."], "caution": "Some of these results are doubtful; see the notes after them.", "structure": {"cell": {"a": 3.767}, "sites": [["Mg", "1a", 0, 0, 0], ["Co", "3c", 0, 0.5, 0.5], ["C", "1b", 0.5, 0.5, 0.5]], "relaxed_in": "r²SCAN", "starting_structure": "a calculated one from the Materials Project"}, "ground_state": {"method": "r²SCAN", "program": "dft", "energy_above_hull_meV_per_atom": 53, "magnetic_order": "antiferromagnetic"}, "notes_on_the_results": {"notes": ["The expansion isn't settled, since in at least one of its runs a moment ended 0.5 μB from its value in the relaxed crystal, because either the moments are delicate or that run settled in another magnetic state.", "The remaining notes are on the crystal's structure and ground state.", "In its magnetic order, a distortion strains the crystal by up to 1.4%, which is averaged out in the structure that is given."]}, "run_times": {"this_calculation": ["The learned potential PET-OMat, relaxation, and quasi-harmonic phonons in supercells (5-atom unit cell): 69 s on 4 vCPUs (AMD EPYC).", "r²SCAN single point, 8 runs (10 atoms, 810 k-points, spin-polarised): 56 to 86 s each on 4 vCPUs (Intel Xeon), summing to 9.2 min.", "r²SCAN single point, 4 runs (20 atoms, 140 k-points, spin-polarised): 1.8 to 3.9 min each on 16 vCPUs, summing to 10 min.", "Together these used 3.4 vCPU-hours."]}}